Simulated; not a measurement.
{"formula": "Sr15Ca4Mg", "space_group": "P4/mmm", "property": "Bader charges", "method": {"name": "r²SCAN, with Bader's analysis of the density", "program": "our DFT code", "known_error": "In our tests on over 100 crystals, our DFT code's and VASP's mean charges of an element differed by 0.01 e in the median, and by about 0.3 e at most, in perchlorates, where our DFT code's match a calculation with all the electrons."}, "notes": ["Sites are numbered by element in the order of the structure's list, and are given only where an element's atoms differ by 0.05 e or more.", "A Bader charge is not an oxidation state: in a salt it's usually smaller, and in an alloy it also counts how the atoms share the space.", "Our own script averages the atoms' charges, and gives any maximum of the density on a bond between two like atoms of a non-metal or metalloid to those atoms.", "Electrons between the atoms, as in an electride, count as an atom's unless the density has a maximum there."], "caution": "The crystal's structure or ground state is in some doubt; see the notes after the results.", "values": {"mean_charges_e": {"Sr": 0.49, "Ca": -1.35, "Mg": -2.01}, "charges_of_unlike_sites_e": {"Sr1": -0.46, "Sr2": 0.43, "Sr3": 0.67, "Sr4": 0.4, "Sr5": 0.77, "Sr6": 0.45}, "mean_basin_volumes_Å3": {"Sr": 42.7, "Ca": 79.6, "Mg": 75.3}}, "structure": {"cell": {"a": 5.933, "c": 29.368}, "sites": [["Sr", "1a", 0, 0, 0], ["Sr", "2e", 0, 0.5, 0.5], ["Sr", "2g", 0, 0, 0.1912], ["Sr", "2g", 0, 0, 0.3973], ["Sr", "4i", 0, 0.5, 0.0898], ["Sr", "4i", 0, 0.5, 0.2945], ["Ca", "2h", 0.5, 0.5, 0.1926], ["Ca", "2h", 0.5, 0.5, 0.3972], ["Mg", "1c", 0.5, 0.5, 0]], "relaxed_in": "r²SCAN", "starting_structure": "a calculated one from the Alexandria database"}, "ground_state": {"method": "r²SCAN", "program": "our DFT code", "energy_above_hull_meV_per_atom": 39, "magnetic_order": "ferromagnetic", "kind_of_order_is_decided_in_this_method": false}, "notes_on_the_results": {"notes": ["The remaining notes are on the crystal's structure and ground state.", "The magnetic order is undecided, since the lowest states are too close to rank with confidence. DFT often gives a metal weak moments that the real one lacks, so this one's may not be real."]}, "run_times": {"this_property": ["Our DFT code, r²SCAN single point with Bader charges (20 atoms, 98 k-points, spin-polarised): 2.4 min on 16 vCPUs (AMD EPYC)."]}}